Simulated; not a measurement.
{"formula": "Y6NiPt", "space_group": "Pmc2_1", "property": "electric field gradients and quadrupole couplings", "method": {"name": "r²SCAN", "program": "our DFT code", "known_error": "These runs use our DFT code's usual PAW data, as the ground state did."}, "notes": ["The gradients are for atoms at rest. Vzz is the tensor's principal value of largest size. A coupling is the size of eQVzz/h, for the isotope's tabulated quadrupole moment Q (Stone, IAEA, INDC(NDS)-0833, 2021). A site's number counts its element's sites in the structure's order.", "Spin–orbit coupling is left out, which can move the gradients at and beside Pt. In our tests it moved some heavy elements' by next to nothing, and Bi's in Bi₂Se₃ by over half.", "We haven't compared a gradient at Pt with measurement, so the known error doesn't cover it.", "The gradients are those of the magnetic state, whose order, uneven filling of the orbitals or slight distortion can give a site a gradient or an asymmetry that the structure's symmetry forbids. Where it makes a site's atoms differ, the largest is given. An NQR line leaves out the hyperfine field of that order, which would split it."], "caution": "Some of these results are doubtful; see the notes after them.", "values": {"sites": {"Y1": {"Vzz_1e21_V_per_m2": -3.35, "asymmetry": 0.13}, "Y2": {"Vzz_1e21_V_per_m2": -5.68, "asymmetry": 0.27}, "Y3": {"Vzz_1e21_V_per_m2": 2.98, "asymmetry": 0.83}, "Y4": {"Vzz_1e21_V_per_m2": 4.85, "asymmetry": 0.5}, "Ni": {"Vzz_1e21_V_per_m2": 6.61, "asymmetry": 0.56, "isotope": "61Ni", "quadrupole_coupling_size_MHz": 25.9, "highest_NQR_line_MHz": 13.6}, "Pt": {"Vzz_1e21_V_per_m2": 35.5, "asymmetry": 0.52, "Vzz_axis": "along c"}}}, "structure": {"cell": {"a": 9.825, "b": 6.4, "c": 6.978}, "sites": [["Y", "2a", 0, 0.1051, 0], ["Y", "2b", 0.5, 0.3893, 0.0669], ["Y", "4c", 0.1791, 0.431, 0.3667], ["Y", "4c", 0.3113, 0.07, 0.7093], ["Ni", "2a", 0, 0.3041, 0.654], ["Pt", "2b", 0.5, 0.192, 0.4206]], "relaxed_in": "r²SCAN", "starting_structure": "a guess, made by putting other elements into another crystal's structure, and relaxing or resizing it with learned potentials"}, "ground_state": {"method": "r²SCAN", "program": "our DFT code", "energy_above_hull_meV_per_atom": 3, "magnetic_order": "ferromagnetic"}, "notes_on_the_results": {"notes": ["By Löwdin's projections in our DFT code, Pt's d orbitals hold 8.98 electrons, and dxy + dx²−y² − (dxz + dyz)/2 − dz² is +0.02, with z along the axis of Vzz. These counts move charge from anions to cations, so they compare only between sites with like neighbours, and to about 0.03 electron. A positive imbalance makes Vzz more positive, but uneven p orbitals, which aren't counted, often outweigh it.", "The gradient at Pt is what is left of large parts that cancel.", "The gradient at Ni is less sure than the known error says. In our repeats of gradients over 0.3 × 10²¹ V/m² that passed our other checks, our DFT code's and VASP's sizes differed by over a quarter at 17 of 48 sites of Ni, against 4% of the sites of most other elements.", "At Y1, Y2, Y3, Y4 and Ni, a coarser mesh of k-points may change the gradient by up to a quarter, or by 0.04 × 10²¹ V/m² where it is small.", "Where the asymmetry is near 1, Vzz's sign and axis say little.", "The remaining notes are on the crystal's structure and ground state.", "DFT often gives a metal weak moments that the real one lacks, so this one's may not be real."]}, "run_times": {"this_property": ["Our DFT code, r²SCAN single point with electric field gradients (16 atoms, 420 k-points, spin-polarised): 2.3 min on 16 vCPUs (Intel Xeon).", "Our DFT code, r²SCAN single point with electric field gradients on a coarser k-mesh as a check (16 atoms, 216 k-points, spin-polarised): 5.6 min on 16 vCPUs (Intel Xeon).", "Our DFT code, r²SCAN single point (16 atoms, 216 k-points, spin-polarised): 3.5 min on 16 vCPUs (AMD EPYC).", "Together these used 3.0 vCPU-hours."]}}